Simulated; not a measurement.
{"formula": "KZrS2F", "space_group": "P2_1/m", "property": "spin–orbit splittings at the band edges", "method": {"name": "r²SCAN with spin–orbit coupling", "program": "dft", "known_error": "In our tests on 11 semiconductors with no atom heavier than tellurium, r²SCAN's split-off energies were typically 5% under the measured ones (in Carrier and Wei, arXiv:cond-mat/0403409), while its gaps are usually too narrow, and its spin splittings have had only one test against measurement (Sakano et al., arXiv:1205.3005)."}, "notes": ["The bands, and so the gap, were made self-consistent with spin–orbit coupling, with no atom moved.", "The crystal has an inversion, which with time reversal keeps every level twofold, so no band's spins are split.", "Coordinates of k are in the reciprocal axes of the conventional cell.", "The remaining notes are on the crystal's structure and ground state.", "The gap in r²SCAN is typically 20 to 30% too narrow, by our tests."], "values": {"r²SCAN_gap_without_the_coupling_eV": 2.04, "r²SCAN_gap_with_the_coupling_eV": 2.03, "valence_top_at": "Γ", "conduction_bottom_at": "zone-boundary point k = (0.5, 0, 0)", "valence_spin_splitting_meV": 0, "valence_spin_splitting_coefficient_α_eV_Å": 0, "conduction_spin_splitting_meV": 0, "conduction_spin_splitting_coefficient_α_eV_Å": 0}, "structure": {"cell": {"a": 7.579, "b": 3.743, "c": 8.626, "beta": 108.04}, "sites": [["K", "2e", 0.202, 0.25, 0.3009], ["Zr", "2e", 0.3254, 0.25, 0.8207], ["S", "2e", 0.6575, 0.25, 0.369], ["S", "2e", 0.6829, 0.25, 0.9664], ["F", "2e", 0.0479, 0.25, 0.758]], "relaxed_in": "r²SCAN", "starting_structure": "a calculated one from the Alexandria database"}, "ground_state": {"method": "r²SCAN", "program": "dft", "energy_above_hull_meV_per_atom": 0, "magnetic_order": "none"}, "notes_on_the_results": {"notes": ["Without the coupling, neither edge is a threefold level that lies clear of the other bands, so no split-off energy is given."]}, "run_times": {"this_property": ["r²SCAN+SOC single point with band energies (10 atoms, 36 k-points, with a search for the band edges over many further k-points): 11 s on 16 vCPUs (AMD EPYC)."]}}